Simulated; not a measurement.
{"formula": "Hf2Ga", "space_group": "I4/mcm", "property": "dilute substitutional solute", "of": {"solute": "Sc"}, "method": {"name": "r²SCAN supercell, relaxed in a fixed cell and corrected for its strain", "program": "dft", "known_error": "In pure non-magnetic metals, plain r²SCAN missed 22 measured heats of solution by 0.13 eV on average and up to 0.5, 32 changes of volume by 0.6 Å³ and up to 3.8, with transition metals' the worst, and 18 bindings with a vacancy by 0.07 eV and up to 0.2, and all three heats at saturation were 0.3 to 0.7 eV too high; no compound was checked."}, "notes": ["One atom of Sc took the place of one of Hf or Ga in a supercell of 48 atoms that repeats every 10.5 Å, and the atoms were relaxed in the fixed cell. Each of two unlike sites was calculated.", "The values leave out spin–orbit coupling."], "structure": {"cell": {"a": 6.682, "c": 5.263}, "sites": [["Hf", "8h", 0.1541, 0.6541, 0], ["Ga", "4a", 0, 0, 0.25]], "relaxed_in": "r²SCAN", "starting_structure": "a measured one from the Crystallography Open Database"}, "values": {"replaces": "Hf", "heat_of_solution_from_its_element_eV": 0.26, "chemical_potential_of_the_replaced_atom_for_that_heat_from_its_element_eV": -0.09, "heat_of_solution_at_saturation_eV": 0.48, "change_of_volume_Å3_per_solute_atom": 2.1}, "ground_state": {"method": "r²SCAN", "program": "dft", "energy_above_hull_meV_per_atom": 0, "magnetic_order": "none"}, "notes_on_the_results": {"notes": ["Its heat of solution on Hf is 0.26 eV, counted from hcp Sc (space group P6_3/mmc, ferromagnetic in r²SCAN, unlike the real metal; the moments lower that metal by about 40 meV per Sc atom). That is for the growth of the host that favours the solute most, with a chemical potential, counted from the element at 0 K, of −0.09 eV for Hf, in equilibrium with solid Hf₅Ga₃ from the Materials Project. The heat would be 0.94 eV on Ga, in the growth that favours each. So those differences needn't be site preferences. The Sc prefers the site of Hf to that of Ga by 0.86 eV where the host is grown poorest in Hf, and the site of Hf to that of Ga by 0.60 eV where it is poorest in Ga. At saturation the heat on Hf is 0.48 eV, with chemical potentials, counted from the elements at 0 K, of −0.14 eV for Sc and 0.00 eV for Hf, in equilibrium with elemental Hf and solid Sc₃Ga₂ from the Materials Project. The higher the heat at saturation, the less dissolves.", "With the Sc on Hf, relaxing moves the nearest atoms: 4 Ga by 0.01 Å outwards; 7 Hf by 0.03 Å outwards. The Sc ends 0.03 Å off the site, and as nearest neighbours has 4 Ga at 2.85 Å and 7 Hf at 2.95 to 3.39 Å. By the cell's stress and the host's bulk modulus, each atom of Sc would swell the crystal by 2.1 Å³, or 11% of a mean atom's volume. The Sc has next to no moment.", "On Ga the Sc would change the volume by +7.1 Å³, and has 2 Ga at 2.67 Å and 8 Hf at 2.93 Å.", "No site between the atoms was calculated. Each cell was relaxed again after the Sc had been pushed 0.3 Å off its place, so that no symmetry could hold it. That gained no more than 0.02 eV. A lower form may still have been missed. Zero-point motion and the entropy of vibrations are left out."]}, "run_times": {"this_property": ["Choice of a supercell: 4 s on 16 vCPUs (AMD EPYC).", "r²SCAN single point, 3 runs (6 atoms, 1,536 k-points): 16 to 20 s each on 4 vCPUs (AMD EPYC), summing to 54 s.", "r²SCAN single point, 4 runs (48 atoms): from 95 s (3×3×3 k-mesh, spin-polarised) to 4.2 min (192 k-points) on 16 vCPUs (AMD EPYC), summing to 9.8 min.", "r²SCAN relaxation in a fixed cell, 6 runs (48 atoms, 3×3×3 k-mesh): from 28 s (4 steps) to 2.4 min (6 steps) on 16 vCPUs (AMD EPYC), summing to 7.6 min.", "Together these used 4.7 vCPU-hours.", "Its runs, timed or not, include those on the perfect crystal, but not any shared ones behind its elements' energies and its competing phases."]}}